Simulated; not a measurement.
{"formula": "Sr2YUO6", "space_group": "P2_1/c", "property": "orbital make-up of the electronic states", "method": {"name": "r²SCAN+U (U = 1 eV on uranium), with Löwdin's projections of the states", "program": "dft", "known_error": "We haven't tested it with a U on an f shell, and without a U another choice of orbitals often changes a share by 10 to 60% of itself, and typically moves a centre by 0.1 eV, or by 0.3 for an early metal's d and 0.7 for a metal's p."}, "notes": ["The DFT code projects the states on free atoms' orbitals, made orthogonal by Löwdin's method, and our own script averages over energy, so counts and shares are approximate.", "A shell's centre is the mean energy of the middle 80% of its filled states, over all its element's atoms, and its marks are the means around their 10% and 90% points. Its count includes its share of the bonds, so a formally empty shell has one too.", "What a shell has below the lowest energy that is counted, as in the 2s bands of N, O and F, is left out, so its count can be short.", "Energies are from the valence-band top, and states are counted down to −12 eV. A shell may have gaps between its marks, so its centre is a mean and needn't be a level. Weight in a distant band can pull a mark far out, and the centre too.", "The U lowers the filled states of the shell that it acts on and raises the empty ones, so these figures depend on its size.", "In reality the 5f states of U are much changed by spin–orbit coupling and by correlation, which are left out, so their figures are only a rough guide.", "The shares of the highest filled and the lowest empty state are means over any states that are degenerate with them. Those within 0.3 eV can differ, since a flatter band nearby can outweigh that state.", "The rest of the states lies in shells that aren't named, such as most elements' outer s, or in no orbital, as between the atoms. Most metals' empty p shells aren't projected on, so their neighbours' counts and shares take in part of that weight.", "The empty d shell of Sr is projected on for the shares, and not for the counts.", "The d shells of Sr, Y and U are wide enough to take in part of the neighbours' states, so their weight in the filled states can be too high.", "The remaining notes are on the crystal's structure and ground state.", "The ground state's moments on uranium are the spins alone, without the orbital moments that spin–orbit coupling brings. The real moments on uranium, and their order, may be quite different, or they may vanish.", "In our tests on UO₂, CeO₂ and CeF₃, the gap in r²SCAN+U was about 1 to 3 eV too narrow (against the measured gaps in Chen and Kaltsoyannis, J. Phys. Chem. C 126, 11426, 2022; Lukens et al., Chemical Science, 2023; and Itoh et al., Journal of Luminescence, 2009).", "With spin–orbit coupling a gap in r²SCAN+U is usually too narrow, so it needn't be nearer the real one than the gap without.", "r²SCAN+U can choose the wrong magnetic order, or give one to a crystal that really has none."], "caution": "The crystal's structure or ground state is in some doubt; see the notes after the results.", "structure": {"cell": {"a": 5.951, "b": 6.084, "c": 10.366, "beta": 125.07}, "sites": [["Sr", "4e", 0.2609, 0.0444, 0.7493], ["Y", "2a", 0, 0, 0], ["U", "2d", 0.5, 0, 0.5], ["O", "4e", 0.1564, 0.038, 0.2564], ["O", "4e", 0.2606, 0.6978, 0.0511], ["O", "4e", 0.3589, 0.2106, 0.0557]], "relaxed_in": "r²SCAN+U (U = 1 eV on uranium)", "starting_structure": "a calculated one from the Alexandria database"}, "values": {"filled_shells": {"Y 4d": {"electrons_per_atom": 1.2, "centre_eV": -3.43, "lower_mark_eV": -4.4, "upper_mark_eV": -2.2}, "U 6d": {"electrons_per_atom": 1.7, "centre_eV": -3.91, "lower_mark_eV": -4.4, "upper_mark_eV": -3.0}, "U 5f": {"electrons_per_atom": 2.6, "centre_eV": -1.59, "lower_mark_eV": -3.3, "upper_mark_eV": 0.0}, "O 2p": {"electrons_per_atom": 4.9, "centre_eV": -2.84, "lower_mark_eV": -4.2, "upper_mark_eV": -1.7}}, "shares_within_0.3_eV_of_the_valence_band_top_percent": {"U 5f": 99}, "shares_within_0.3_eV_of_the_conduction_band_bottom_percent": {"U 5f": 82, "O 2p": 7, "Y 4d": 6, "Sr 4d": 3, "the rest": 2}, "shares_of_the_highest_filled_state_percent": {"U 5f": 99}, "shares_of_the_lowest_empty_state_percent": {"U 5f": 72, "Y 4d": 13, "O 2p": 7, "Sr 4d": 5, "the rest": 3}, "other_spins_edge_below_the_valence_band_top_eV": 1.34, "other_spins_edge_above_the_conduction_band_bottom_eV": 0.17, "top_and_bottom_have_opposite_spins": false}, "ground_state": {"method": "r²SCAN+U", "program": "dft", "energy_above_hull_meV_per_atom": 0, "magnetic_order": "ferromagnetic", "kind_of_order_is_decided_in_this_method": false}, "notes_on_the_results": {"notes": ["The remaining notes are on the crystal's structure and ground state.", "The magnetic order is undecided, since the lowest states are too close to rank with confidence.", "The gap depends on the order: in r²SCAN+U and on the same k-points, another state, with opposed spins and no net moment, has a gap that is 0.12 eV wider.", "The electrons with a U may settle in several states, and this is the lowest that a search found in this cell."]}, "run_times": {"this_property": ["r²SCAN+U single point with density of states, 2 runs (20 atoms, 60 k-points, 630-point k-mesh for the density of states, spin-polarised): 3.5 min each on 16 vCPUs (Intel Xeon).", "Of these, the runs added for the analysis of the shells (methods run: r²SCAN+U) used 55 vCPU-minutes.", "Of these, the runs added for the analysis of the band edges (methods run: r²SCAN+U) used 56 vCPU-minutes.", "A calculation may also rest on runs that weren't added for it."]}}